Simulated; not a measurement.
{"formula": "Sc4AuSiC2", "space_group": "P-6m2", "property": "Mössbauer parameters", "of": {"nucleus": "197Au"}, "method": {"name": "r²SCAN", "program": "dft", "known_error": "Those of linear gold(I) were 11 to 38% too small, and those of square-planar gold(III) up to 1.9 mm/s off, most of all where the measured one is near zero."}, "notes": ["Spin–orbit coupling is left out, which can move the gradients at and beside Au. In our tests it moved some heavy elements' by next to nothing, and Bi's in Bi₂Se₃ by over half.", "The line was fitted to shifts from −1.47 to +2.45 mm/s, so one outside that range may be further off."], "caution": "The crystal's structure or ground state is in some doubt; see the notes after the results.", "structure": {"cell": {"a": 3.367, "c": 13.463}, "sites": [["Sc", "2g", 0, 0, 0.3426], ["Sc", "2h", "1/3", "2/3", 0.1616], ["Au", "1a", 0, 0, 0], ["Si", "1d", "1/3", "2/3", 0.5], ["C", "2i", "2/3", "1/3", 0.246]], "relaxed_in": "r²SCAN", "starting_structure": "a calculated one from the Open Quantum Materials Database"}, "values": {"sites": {"Au": {"isomer_shift_mm_per_s": null, "quadrupole_splitting_mm_per_s": 2.84, "Vzz_1e21_V_per_m2": 26.8, "asymmetry": 0, "Vzz_axis": "along c"}}}, "ground_state": {"method": "r²SCAN", "program": "dft", "energy_above_hull_meV_per_atom": 72, "magnetic_order": "none", "kind_of_order_is_decided_in_this_method": false}, "notes_on_the_results": {"notes": ["The parameters are for atoms at rest. Velocities are for the γ ray of 77.3 keV. The splitting has the sign of eQVzz, for the ground level's tabulated quadrupole moment Q of +547 mb (Stone, IAEA, INDC(NDS)-0833, 2021).", "At Au the isomer shift comes out as +7.68 mm/s.", "By Löwdin's projections in the DFT code, Au's d orbitals hold 9.71 electrons, and dxy + dx²−y² − (dxz + dyz)/2 − dz² is +0.04, with z along the axis of Vzz. These counts move charge from anions to cations, so they compare only between sites with like neighbours, and to about 0.03 electron. A positive imbalance makes Vzz more positive, but uneven p orbitals, which aren't counted, often outweigh it.", "The isomer shift is against a source in Pt, from the density at the nucleus by a straight line that is fitted to the measured shifts of 12 sites. It misses those by nearly a fifth of their range, so the shift isn't given as a value.", "The remaining notes are on the crystal's structure and ground state.", "The magnetic order is undecided, since the lowest states are too close to rank with confidence."]}, "run_times": {"this_property": ["r²SCAN single point with electric field gradients (8 atoms, 3,456 k-points): 1.8 min on 4 vCPUs (Intel Xeon).", "r²SCAN single point with electric field gradients on a coarser k-mesh as a check (8 atoms, 1,805 k-points): 31 s on 4 vCPUs (Intel Xeon).", "r²SCAN single point (8 atoms, 900 k-points): 27 s on 4 vCPUs (AMD EPYC).", "Together these used 11 vCPU-minutes."]}}